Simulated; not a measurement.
{"capacitor": "A film of polar (Pca2₁) Hf₀.₅Zr₀.₅O₂ (001), 8 cation planes thick, at the polar bulk's lattice, between W(110) electrodes, with 1/6 O added for each outermost cation at the top face", "model": "It's a periodic stack at 0 K, which starts as one domain with abrupt, coherent interfaces, though the search may move their outermost anions. One slab of the electrode joins the film's top to the next image's bottom, which shorts the capacitor. The cell's area is 79.2 Å², each plane has 6 of the film's cations, and the electrodes are strained onto it. The alloy is one ordered arrangement, with the same composition in every layer, so its gap can differ from a random alloy's. Unless a change is named, the film starts stoichiometric, with each face ending in half of a plane of O, one for each outermost cation. Polarisation is counted from the cubic fluorite's, with every O kept between its two planes of cations.", "method": "Plane-wave PAW DFT in VASP 6.6.1 at 520 eV, with 2 irreducible k-points, Gaussian smearing of 0.15 eV and no spin. For each face the learned potential PET-MAD proposed structures, from a basin-hopping search of the registry and the outermost atoms' places, at one orientation of the electrode. Where it found several low ones, they were ranked by three DFT steps each, in a film of 6 cation planes whose middle was held as in the bulk. The whole stack's atoms and its third cell vector were then relaxed in r²SCAN+rVV10, with PET-MAD proposing the steps. Every other method is a single point on that structure. A barrier is the distance from the Fermi level to the film's band edge, extrapolated to its outermost cations along the straight line of the electrostatic potential at its middle's atoms, whose slope is the field. In a polar (001) fluorite that line is fitted with a tail from each face, which falls to 31% a plane, so its field is the one that the middle would have without the faces' distortions. r²SCAN+rVV10's edges are those of a crystal that repeats the film's middle, on a Γ-centred mesh and without spin–orbit coupling. Each other method's edges are those, moved by its difference from r²SCAN+rVV10 in the bulk. r²SCAN+rVV10, PBEsol, LDA and RPBE, whose gaps are too small, are each self-consistent in the whole stack, as is TASK, whose gap is wider. The values with HSE06's edges keep r²SCAN+rVV10's potential and Fermi level in the stack. The polarisation is the Berry phase of the crystal that repeats the middle, and the displacement field adds the electrons' response to the film's field, by PBEsol's optical permittivity. A layer's offset is null where it lacks a fifth or more of the bulk's anions. A contact is a pair within 1.2 times the sum of its covalent radii, and isn't a bond where anions lie between two metals.", "known_errors": "These ideal interfaces miss our marks against measured ones, which are rough, oxidised and full of defects. Our 52 barriers with HSE06's edges are a mean of 0.6 eV (28%) off, counting three that we couldn't calculate as wholly wrong, and their changes between electrodes 0.47 eV (94%), with 71% of signs right. In GaN the Fermi level always came out too near the valence band, by up to 1.2 eV. In our own tests, HSE06 in the whole stack differed from its edges alone by a mean of 0.15 eV, and by up to 0.7 (25%). An electrode twice as thick moved two stacks' barriers by up to 0.07 eV (3%), and Quantum ESPRESSO matched VASP's PBEsol barriers to a mean of 0.01 eV (under 1%). The barriers' changes on switching also miss our mark. Eight are a mean of 0.7 eV (130%) from measured ones, which is worse than guessing no change. SrRuO₃'s screening length on BaTiO₃ is 2.1 and 3.4 times two measured ones. An electrode twice as thick moved two stacks' changes by 0.05 eV (14 and 10%). The four built-in voltages that we checked against measurements were a mean of 1.3 V (about 190%) off, and two had the wrong sign. These energies have no measured values to be checked against. Faces of nearly the same energy can have very different barriers, and the search can miss a lower one. Between HfO₂, Hf₀.₅Zr₀.₅O₂ and ZrO₂ on one electrode, beyond the usual shift between those films, 30% of the barriers differed by over 0.25 eV (14% of their mean), and the worst by 2.5 eV, which can reverse the change on switching. So such a difference may come from the face that was found, and not from the film or electrode.", "numerical_checks": {"polarised_upwards": "The relaxation took 7 DFT points, and left a largest force of 0.040 eV/Å. With the faces' tails fitted, r²SCAN+rVV10's voltage across the film, as the top's barrier less the bottom's, is 0.43 V, where a plain line gives 0.26. A single point with spin ended with no moment over 0.05 µB. A finer k-mesh moves PBEsol's barriers by up to 0.011 eV (0.3% of its gap), and the voltage across the film from 0.412 to 0.407 V (by 1%).", "polarised_downwards": "The relaxation took 8 DFT points, and left a largest force of 0.038 eV/Å. With the faces' tails fitted, r²SCAN+rVV10's voltage across the film, as the top's barrier less the bottom's, is -0.45 V, where a plain line gives -0.28. A single point with spin ended with no moment over 0.05 µB. A finer k-mesh moves PBEsol's barriers by up to 0.011 eV (0.3% of its gap), and the voltage across the film from -0.430 to -0.441 V (by 2%)."}, "the_film's_bulk": {"lattice": "stress-free", "atoms_in_its_cell": 12, "that_cell's_r²SCAN+rVV10_edges_A": [5.245, 5.035, 5.057], "angles_deg": [90.0, 90.0, 90.0], "gaps_eV": {"r²SCAN+rVV10": 4.59, "PBEsol": 4.03, "LDA": 3.97, "RPBE": 4.14, "TASK": 5.33, "HSE06": 5.75}, "the_polar_phase's_r²SCAN+rVV10_polarisation_across_the_film_uC_per_cm2": 54.7, "its_PBEsol_optical_permittivity": 5.22}, "the_electrodes": {"crystal": "bcc W", "face": "W(110)", "r²SCAN+rVV10_bulk_a_b_c_A": [3.153, 3.153, 3.153], "principal_strains_to_fit_the_film_percent": [2.1, 0.3], "atomic_planes": 5, "atoms_in_its_first_plane": {"W": 11}}, "on_switching": {"about": "Each polarity has its own lowest interfaces, so these include any change in their bonding or registry, which a real electrode may not follow. The effective screening length is ε₀ times the barrier's change over the displacement field's, and is negative where that bonding outweighs the imperfect screening.", "the_bottom_electrode": {"electron_barrier_with_the_polarisation_pointing_away_less_towards_it_eV": {"r²SCAN+rVV10": -0.44, "PBEsol": -0.42, "LDA": -0.41, "RPBE": -0.43, "TASK": -0.49, "the_methods_agree_in_sign": "yes", "PBEsol_on_a_finer_k-mesh": -0.42}, "r²SCAN+rVV10_effective_screening_length_A": -0.033}, "the_top_electrode": {"electron_barrier_with_the_polarisation_pointing_away_less_towards_it_eV": {"r²SCAN+rVV10": -0.44, "PBEsol": -0.42, "LDA": -0.42, "RPBE": -0.43, "TASK": -0.45, "the_methods_agree_in_sign": "yes", "PBEsol_on_a_finer_k-mesh": -0.43}, "r²SCAN+rVV10_effective_screening_length_A": -0.033}, "built-in_voltage_as_the_top's_electron_barrier_less_the_bottom's_interpolated_to_no_displacement_field_V": {"r²SCAN+rVV10": -0.01, "PBEsol": -0.01, "LDA": 0.0, "RPBE": -0.01, "TASK": 0.0, "the_methods_agree_in_sign": "too close to tell"}, "mean_of_the_two_electron_barriers_upwards_less_downwards_eV": {"r²SCAN+rVV10": 0.0, "PBEsol": 0.0, "LDA": 0.0, "RPBE": 0.0, "TASK": -0.02, "the_methods_agree_in_sign": "too close to tell"}, "energy_polarised_upwards_less_downwards_J_per_m2": {"r²SCAN+rVV10": -0.05, "PBEsol": -0.07, "LDA": -0.08, "RPBE": -0.03, "the_methods_agree_in_sign": "yes", "PBEsol_on_a_finer_k-mesh": -0.07}, "r²SCAN+rVV10_voltage_on_the_top_electrode_that_would_make_both_equally_stable_to_first_order_V": 0.04}, "what_the_change_does": {"about": "These are against the same capacitor with no change. The changed face was searched afresh, so they include any change in its reconstruction or registry, which can outweigh a small change's own effect. The O comes from O₂ at 0 K, with no zero-point energy or correction of the molecule's binding.", "without_the_change": "It stays polar, with 107% of the bulk's polarisation across its middle.", "polarised_upwards": {"outcome": "It stays polar, with 106% of the bulk's polarisation across its middle.", "shift_of_the_top's_electron_barrier_eV": {"r²SCAN+rVV10": -0.05, "PBEsol": -0.03, "LDA": -0.03, "RPBE": -0.03, "TASK": -0.05, "the_methods_agree_in_sign": "too close to tell"}, "energy_of_the_change_eV_for_each_atom_added": {"r²SCAN+rVV10": -4.41, "PBEsol": -4.16, "LDA": -4.62, "RPBE": -3.65, "the_methods_agree_in_sign": "yes", "PBEsol_on_a_finer_k-mesh": -4.21}}, "polarised_downwards": {"outcome": "It stays polar, with 108% of the bulk's polarisation across its middle.", "shift_of_the_top's_electron_barrier_eV": {"r²SCAN+rVV10": -0.01, "PBEsol": -0.01, "LDA": -0.01, "RPBE": 0.0, "TASK": 0.01, "the_methods_agree_in_sign": "too close to tell"}, "energy_of_the_change_eV_for_each_atom_added": {"r²SCAN+rVV10": -4.16, "PBEsol": -3.82, "LDA": -4.24, "RPBE": -3.48, "the_methods_agree_in_sign": "yes", "PBEsol_on_a_finer_k-mesh": -3.84}}}, "polarised_upwards": {"outcome": "It stays polar, with 106% of the bulk's polarisation across its middle.", "between_the_outermost_cation_planes_A": 17.63, "barriers_at_the_bottom_and_top_eV": {"HSE06's edges on r²SCAN+rVV10's line-up": {"for_electrons": [1.98, 2.42], "for_holes": [3.79, 3.36]}, "r²SCAN+rVV10": {"for_electrons": [1.56, 1.99], "for_holes": [3.06, 2.62]}, "PBEsol": {"for_electrons": [1.31, 1.72], "for_holes": [2.74, 2.33]}, "LDA": {"for_electrons": [1.25, 1.66], "for_holes": [2.74, 2.34]}, "RPBE": {"for_electrons": [1.37, 1.79], "for_holes": [2.79, 2.37]}, "TASK": {"for_electrons": [1.88, 2.35], "for_holes": [3.47, 3.0]}, "PBEsol_on_a_finer_k-mesh": {"for_electrons": [1.32, 1.72], "for_holes": [2.73, 2.32]}}, "upward_field_in_the_film_MV_per_cm": {"r²SCAN+rVV10": 2.5, "PBEsol": 2.3, "LDA": 2.3, "RPBE": 2.4, "TASK": 2.7}, "r²SCAN+rVV10_in_the_middle": {"upward_polarisation_of_its_structure_at_no_field_uC_per_cm2": 58.2, "upward_displacement_field_uC_per_cm2": 59.3, "strain_across_the_film_percent": -0.2}, "r²SCAN+rVV10_cation_planes_from_the_bottom": {"height_A": [0.0, 2.5, 5.03, 7.56, 10.09, 12.61, 15.12, 17.63], "cations'_offset_above_their_layer's_anions_A": [null, 0.29, 0.3, 0.31, 0.31, 0.31, 0.31, null], "that_offset_in_the_bulk_A": [0.29, 0.29, 0.29, 0.29, 0.29, 0.29, 0.29, 0.29], "states_at_the_Fermi_level_per_eV_and_cation": [0.099, 0.0056, 0.00028, 2.3e-05, 4.3e-05, 0.00047, 0.0076, 0.18], "cations'_mean_Bader_charge_e": [2.45, 2.67, 2.67, 2.67, 2.67, 2.67, 2.66, 2.34]}, "r²SCAN+rVV10_interfaces": {"bottom": {"outermost_cations_to_the_electrode's_first_plane_A": 2.8, "that_plane's_buckling_A": 0.23, "outermost_non-metals'_heights_beyond_those_cations_A": {"O": [1.13, 1.21, 1.22, 1.38, 1.39, 1.49]}, "contacts_from_the_film_to_the_electrode": [{"pair": "O–W", "per_nm2": 18.9, "shortest_and_mean_A": [2.06, 2.18]}, {"pair": "Hf–W", "per_nm2": 13.9, "shortest_and_mean_A": [2.94, 3.47]}, {"pair": "Zr–W", "per_nm2": 13.9, "shortest_and_mean_A": [2.94, 3.42]}], "Bader_charge_of_the_electrode's_nearer_half_e_per_nm2": 3.24, "outermost_non-metals'_mean_Bader_charges_e": {"O": -1.25}, "search": "PET-MAD relaxed 192 structures, and DFT tried 4. In J/m² over the chosen one they had 0.00, 0.04, 0.20, 0.16 in r²SCAN+rVV10, roughly, and 0.00, 0.04, 0.13, 0.14 on PET-MAD."}, "top": {"outermost_cations_to_the_electrode's_first_plane_A": 2.6, "that_plane's_buckling_A": 0.38, "outermost_non-metals'_heights_beyond_those_cations_A": {"O": [0.33, 0.43, 0.51, 0.51, 0.53, 0.91, 1.17]}, "contacts_from_the_film_to_the_electrode": [{"pair": "O–W", "per_nm2": 11.4, "shortest_and_mean_A": [2.02, 2.11]}, {"pair": "Zr–W", "per_nm2": 13.9, "shortest_and_mean_A": [2.82, 3.22]}, {"pair": "Hf–W", "per_nm2": 15.1, "shortest_and_mean_A": [2.85, 3.33]}], "Bader_charge_of_the_electrode's_nearer_half_e_per_nm2": 1.1, "outermost_non-metals'_mean_Bader_charges_e": {"O": -1.26}, "search": "PET-MAD relaxed 192 structures, and DFT tried 4. In J/m² over the chosen one they had 0.00, 0.08, 0.12, 0.16 in r²SCAN+rVV10, roughly, and 0.00, 0.07, 0.13, 0.15 on PET-MAD."}}, "r²SCAN+rVV10_structure": {"formula": "O97Hf24Zr24W55", "cell_A": [[5.245, 0.0, 0.0], [0.005, 15.105, 0.0], [2.519, 2.247, 31.818]], "only_these_atoms_are_printed": "those from 0.7 Å inside the outermost cations' planes to 3.7 Å outside", "atoms_x_y_z_A": "W 3.42 3.05 -2.92; W 0.65 4.56 -2.91; W 2.12 11.34 -2.91; W 3.89 0.49 -2.85; W 4.95 10.04 -2.85; W 2.47 8.51 -2.75; W 0.97 1.77 -2.74; W 1.53 14.25 -2.74; W 2.99 5.81 -2.73; W 0.03 7.12 -2.71; W 4.41 12.67 -2.69; O 1.36 9.97 -1.49; O 4.19 8.72 -1.39; O 3.34 14.20 -1.38; O 0.68 3.35 -1.22; O 3.28 4.23 -1.21; O 0.57 13.38 -1.13; Hf 5.04 4.92 -0.05; Zr 2.42 12.67 -0.05; Zr 2.40 2.62 -0.03; Hf 5.06 15.05 0.00; Zr 2.53 7.55 0.03; Hf 5.10 10.03 0.09; O 0.76 6.62 0.61; O 3.38 11.01 0.66; O 3.38 0.94 0.68; Hf 0.14 7.62 17.54; Zr 2.75 10.10 17.59; Hf 0.16 12.67 17.63; Zr 2.74 4.98 17.64; Hf 0.12 2.65 17.65; Zr 2.83 14.86 17.73; O 2.10 12.02 17.96; O 4.77 10.77 18.06; O 0.90 5.82 18.14; O 3.51 6.81 18.14; O 4.14 1.18 18.16; O 1.49 1.29 18.54; O 1.52 8.64 18.80; W 2.12 12.31 20.06; W 0.80 5.33 20.10; W 4.87 10.91 20.13; W 3.33 6.75 20.15; W 1.36 2.66 20.21; W 1.54 15.00 20.23; W 4.09 1.30 20.24; W 4.46 13.64 20.24; W 3.71 4.02 20.25; W 2.62 9.55 20.42; W 0.28 8.16 20.44"}}, "polarised_downwards": {"outcome": "It stays polar, with 108% of the bulk's polarisation across its middle.", "between_the_outermost_cation_planes_A": 17.61, "barriers_at_the_bottom_and_top_eV": {"HSE06's edges on r²SCAN+rVV10's line-up": {"for_electrons": [2.43, 1.97], "for_holes": [3.34, 3.8]}, "r²SCAN+rVV10": {"for_electrons": [2.0, 1.55], "for_holes": [2.61, 3.06]}, "PBEsol": {"for_electrons": [1.73, 1.3], "for_holes": [2.32, 2.75]}, "LDA": {"for_electrons": [1.66, 1.24], "for_holes": [2.33, 2.75]}, "RPBE": {"for_electrons": [1.8, 1.36], "for_holes": [2.36, 2.8]}, "TASK": {"for_electrons": [2.37, 1.9], "for_holes": [2.97, 3.45]}, "PBEsol_on_a_finer_k-mesh": {"for_electrons": [1.74, 1.3], "for_holes": [2.31, 2.75]}}, "upward_field_in_the_film_MV_per_cm": {"r²SCAN+rVV10": -2.6, "PBEsol": -2.4, "LDA": -2.4, "RPBE": -2.5, "TASK": -2.7}, "r²SCAN+rVV10_in_the_middle": {"upward_polarisation_of_its_structure_at_no_field_uC_per_cm2": -58.9, "upward_displacement_field_uC_per_cm2": -60.1, "strain_across_the_film_percent": -0.2}, "r²SCAN+rVV10_cation_planes_from_the_bottom": {"height_A": [0.0, 2.49, 5.0, 7.52, 10.04, 12.57, 15.1, 17.61], "cations'_offset_above_their_layer's_anions_A": [null, -0.32, -0.32, -0.31, -0.31, -0.31, -0.3, null], "that_offset_in_the_bulk_A": [-0.29, -0.29, -0.29, -0.29, -0.29, -0.29, -0.29, -0.29], "states_at_the_Fermi_level_per_eV_and_cation": [0.22, 0.0085, 0.00063, 5.6e-05, 2e-05, 0.00022, 0.0032, 0.073], "cations'_mean_Bader_charge_e": [2.28, 2.66, 2.67, 2.67, 2.67, 2.67, 2.67, 2.5]}, "r²SCAN+rVV10_interfaces": {"bottom": {"outermost_cations_to_the_electrode's_first_plane_A": 2.55, "that_plane's_buckling_A": 0.33, "outermost_non-metals'_heights_beyond_those_cations_A": {"O": [0.3, 0.34, 0.42, 0.46, 0.5, 0.89]}, "contacts_from_the_film_to_the_electrode": [{"pair": "O–W", "per_nm2": 8.8, "shortest_and_mean_A": [2.02, 2.09]}, {"pair": "Zr–W", "per_nm2": 15.1, "shortest_and_mean_A": [2.81, 3.25]}, {"pair": "Hf–W", "per_nm2": 15.1, "shortest_and_mean_A": [2.84, 3.3]}], "Bader_charge_of_the_electrode's_nearer_half_e_per_nm2": -0.06, "outermost_non-metals'_mean_Bader_charges_e": {"O": -1.26}, "search": "PET-MAD relaxed 192 structures, and DFT tried 4. In J/m² over the chosen one they had 0.00, 0.08, 0.11, 0.12 in r²SCAN+rVV10, roughly, and 0.00, 0.07, 0.09, 0.11 on PET-MAD."}, "top": {"outermost_cations_to_the_electrode's_first_plane_A": 2.91, "that_plane's_buckling_A": 0.23, "outermost_non-metals'_heights_beyond_those_cations_A": {"O": [1.06, 1.26, 1.28, 1.3, 1.44, 1.61, 1.7]}, "contacts_from_the_film_to_the_electrode": [{"pair": "O–W", "per_nm2": 20.2, "shortest_and_mean_A": [1.95, 2.16]}, {"pair": "Hf–W", "per_nm2": 12.6, "shortest_and_mean_A": [2.9, 3.5]}, {"pair": "Zr–W", "per_nm2": 13.9, "shortest_and_mean_A": [2.94, 3.53]}], "Bader_charge_of_the_electrode's_nearer_half_e_per_nm2": 4.33, "outermost_non-metals'_mean_Bader_charges_e": {"O": -1.24}, "search": "PET-MAD relaxed 192 structures, and DFT tried 4. In J/m² over the chosen one they had 0.00, 0.02, 0.05, 0.03 in r²SCAN+rVV10, roughly, and 0.00, 0.00, 0.04, 0.08 on PET-MAD."}}, "r²SCAN+rVV10_structure": {"formula": "O97Hf24Zr24W55", "cell_A": [[5.245, 0.0, 0.0], [0.005, 15.105, 0.0], [0.382, 3.9, 31.864]], "only_these_atoms_are_printed": "those from 0.7 Å inside the outermost cations' planes to 3.7 Å outside", "atoms_x_y_z_A": "W 4.98 6.92 -2.73; W 2.66 5.58 -2.72; W 1.59 11.06 -2.61; W 0.79 1.44 -2.59; W 3.71 0.08 -2.58; W 3.91 12.42 -2.56; W 1.19 13.80 -2.56; W 2.05 8.28 -2.47; W 4.51 9.70 -2.43; W 3.12 2.79 -2.40; W 0.35 4.28 -2.40; O 3.78 13.81 -0.89; O 1.14 13.88 -0.50; O 1.91 8.26 -0.46; O 4.49 9.41 -0.42; O 0.51 4.25 -0.34; O 3.12 3.00 -0.30; Zr 2.42 0.23 -0.08; Hf 5.07 2.37 0.00; Hf 5.13 12.44 0.01; Zr 2.55 10.14 0.01; Zr 2.50 4.93 0.02; Hf 5.23 7.57 0.04; O 4.53 13.55 16.92; O 1.91 14.21 16.93; O 1.86 4.13 16.94; O 1.89 9.07 16.95; O 4.52 8.41 16.99; Zr 2.82 2.42 17.54; Hf 0.11 5.12 17.56; Hf 0.20 0.15 17.62; Zr 2.82 12.57 17.62; Hf 0.24 10.04 17.62; Zr 2.74 7.35 17.67; O 4.43 1.59 18.66; O 3.74 5.72 18.86; O 1.75 1.15 18.88; O 1.07 6.58 18.91; O 1.84 10.99 19.04; O 4.29 12.13 19.21; O 0.37 3.93 19.31; W 0.13 10.71 20.44; W 2.93 9.35 20.45; W 0.62 8.06 20.45; W 1.65 2.66 20.47; W 2.01 14.89 20.47; W 3.82 3.96 20.47; W 2.58 12.25 20.53; W 4.94 13.61 20.55; W 4.37 1.12 20.56; W 3.50 6.76 20.60; W 1.10 5.33 20.67"}}, "run_times": ["r²SCAN+rVV10 relaxation of the film's bulk crystal in VASP (12 atoms): 974 s on 32 vCPUs (AMD EPYC).", "r²SCAN+rVV10, PBEsol, LDA, RPBE, TASK band edges of the film's bulk crystal in VASP (12 atoms): 110 s on 32 vCPUs (AMD EPYC).", "HSE06 band edges of the film's bulk crystal in VASP (12 atoms): 2,856 s on 32 vCPUs (AMD EPYC).", "r²SCAN+rVV10 Berry phases and PBEsol optical permittivity of the film's bulk crystal in VASP (12 atoms): 1,084 s on 32 vCPUs (AMD EPYC).", "r²SCAN+rVV10 relaxation of an electrode's bulk crystal in VASP (2 atoms): 181 s on 16 vCPUs (AMD EPYC).", "r²SCAN+rVV10 relaxation and single points of a molecule in VASP (2 atoms): 313 s on 16 vCPUs (AMD EPYC).", "search for an interface's structure with the learned potential PET-MAD, 4 runs (127 to 128 atoms): 578 to 966 s each on 32 vCPUs (AMD EPYC, Intel Xeon).", "first relaxation of a capacitor with the learned potential PET-MAD, 18 runs (163 to 200 atoms): 18 to 79 s each on 8 vCPUs (AMD EPYC, Intel Xeon).", "r²SCAN+rVV10 relaxation of a capacitor in VASP, with steps from PET-MAD, 18 runs (163 to 200 atoms): 1,349 to 3,784 s each on 32 vCPUs (AMD EPYC, Intel Xeon).", "r²SCAN+rVV10 single point of a capacitor in VASP, with Bader charges by critic2, 3 runs (199 to 200 atoms): 1,726 to 2,313 s each on 32 vCPUs (AMD EPYC).", "PBEsol, LDA, RPBE single points of a capacitor in VASP, 3 runs (199 to 200 atoms): 1,552 to 2,041 s each on 32 vCPUs (AMD EPYC).", "PBEsol single point of a capacitor in VASP, 3 runs (199 to 200 atoms): 1,611 to 2,415 s each on 32 vCPUs (AMD EPYC).", "r²SCAN+rVV10 single point of a capacitor with spin in VASP, 3 runs (199 to 200 atoms): 2,469 to 5,506 s each on 32 vCPUs (AMD EPYC).", "TASK single point of a capacitor in VASP, 3 runs (199 to 200 atoms): 1,725 to 2,191 s each on 32 vCPUs (AMD EPYC).", "r²SCAN+rVV10 band edges and Berry phase of a crystal that repeats the film's middle in VASP, 3 runs (12 atoms): 67 to 83 s each on 32 vCPUs (AMD EPYC, Intel Xeon).", "tighter r²SCAN+rVV10 single point of a capacitor with spin in VASP (199 atoms): 4,264 s on 32 vCPUs (AMD EPYC)."]}